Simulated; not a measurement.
{"formula": "YMoO3", "space_group": "Pnma", "property": "altermagnetism and spin splitting", "method": {"name": "r²SCAN+U (U = 2.7 eV on Mo)", "program": "dft", "known_error": "Its classing of a given order agreed with a second analysis for all 137 antiferromagnets in our tests, and r²SCAN overstated the largest splitting by 40% in the one metal that we set against photoemission (Yang et al., arXiv:2405.12575)."}, "notes": ["A mean splitting is over a k-mesh with points where symmetry allows no splitting, which in our tests made it typically 5% too low, and can hide most of a small one.", "The search can miss an order that alternates from cell to cell, which would be no altermagnet. In our tests on 166 altermagnets that such a search had put below all other sorts of order, a missed one cut that lead by over 25% in a quarter of them, and lay below the altermagnet in two.", "The remaining notes are on the crystal's structure and ground state.", "The gap in r²SCAN+U may be too narrow, but a U on Mo or W can also open a gap in a crystal that is really a metal.", "r²SCAN+U can choose the wrong magnetic order, or give one to a crystal that really has none."], "caution": "The crystal's structure or ground state is in some doubt; see the notes after the results.", "values": {"is_altermagnet": true, "largest_spin_moment_within_a_sphere_μB": 1.67, "wave_type": "d", "mean_splitting_in_the_top_1_eV_of_filled_states_eV": 0.019, "mean_splitting_in_the_bottom_1_eV_of_empty_states_eV": 0.019, "largest_splitting_in_those_filled_states_eV": 0.149, "is_clearly_below_other_sorts_of_order": true, "best_other_order_less_best_altermagnet_meV_per_magnetic_atom": 3.8}, "structure": {"cell": {"a": 5.802, "b": 7.851, "c": 5.432}, "sites": [["Y", "4c", 0.0679, 0.25, 0.4791], ["Mo", "4a", 0, 0, 0], ["O", "4c", 0.4348, 0.25, 0.6371], ["O", "8d", 0.1915, 0.5669, 0.6839]], "relaxed_in": "r²SCAN+U (U = 2.7 eV on Mo)", "starting_structure": "a calculated one from the Alexandria database"}, "ground_state": {"method": "r²SCAN+U", "program": "dft", "energy_above_hull_meV_per_atom": 0, "magnetic_order": "antiferromagnetic"}, "notes_on_the_results": {"notes": ["In the calculated order, spins are opposed in all of the Mo–Mo pairs at 3.93 Å and in all at 3.97 Å. The real crystal's pattern can be another.", "It is an altermagnet, of d-wave type. No translation or inversion takes one spin's atoms to the other's, but a twofold screw rotation does. So the two spins' bands are split, with a sign that changes across two surfaces through Γ. Of the orders that were searched, the best that isn't an altermagnet lies 3.8 meV per Mo higher. That compares the best order of each sort on the structure and k-points of the search's rougher runs, and so leaves out what each gains by relaxing.", "The splittings leave out spin–orbit coupling, and are between each band and the same band of the other spin at its k-point. The largest splitting found in the top 1 eV of the filled states is 0.15 eV, between −0.58 and −0.44 eV from the valence top, at a point near k = (0.25, 0.17, 0.42). Bands are paired in order of energy, which understates a splitting where they cross. Here k is in the reciprocal axes of the conventional cell.", "The remaining notes are on the crystal's structure and ground state.", "Learned potentials relaxed some other structures of this formula and put them higher, and DFT didn't calculate them, so one may still be lower."]}}